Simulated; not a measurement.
{"property": "capture of carriers at a defect's level", "host": "monoclinic ZrO₂", "formula": "ZrO2", "space_group": "P2_1/c", "defect": "As on a site of O", "symbol": "As_O", "level": "(+1/0)", "lies_on": "site 2 of O's 2 kinds (3 Zr at a mean 2.09 Å in the crystal)", "series": ["Capture at the levels of As_O in monoclinic ZrO₂", "Capture at the (+1/0) level of As_O in monoclinic ZrO₂, alone and with a neighbouring defect", "Capture at the (+1/0) level of defects on a site of O in monoclinic ZrO₂", "Capture at the (+1/0) level of As on an anion's site, in several hosts"], "method": "Every value is calculated by DFT, and not measured, in our plane-wave PAW DFT code. Each is under its method's name: the screened hybrid HSE06; DD-r²SCAN, which is r²SCAN with a share of 1/ε∞ = 0.206 of unscreened exact exchange; the middle-range hybrid HISS; or plain r²SCAN, whose gap is too narrow. The cell has 144 sites, on r²SCAN's lattice, with one mean-value k-point and smooth cutoffs centred on 510 eV (HSE06 and HISS) and 540 eV (DD-r²SCAN and r²SCAN). Each charge's start came from a search of many sites, shapes and spins in r²SCAN and HSE06. HSE06 relaxed those starts. To find two states that a downhill path joins, one charge's structure is then given the other charge and relaxed. Each method relaxed both states at those spins, and followed each along the line through the minima, with closed shells kept unpolarised. Lower electronic states were searched for at both minima's structures, and not at the other points. The points take a looser SCF tolerance than the default, which moved a test's energy by under 0.2 meV. Where the carrier leaves its orbital on the defect, the difference of the two curves is extended as a straight line. Levels have Kumagai and Oba's correction (Phys. Rev. B 89, 195205), and count from that method's own band edges. The ions beyond the cell are added, as a second vibration that a point charge displaces, to the relaxation energies, Huang–Rhys factors, light, barriers and cross-sections. Cross-sections follow Alkauskas, Yan and Van de Walle (Phys. Rev. B 90, 075202), on each method's anharmonic curves. All take HSE06's electron–phonon coupling with the bands within 26 meV of the edge, uncorrected for the cell's charge, and a point charge's Sommerfeld factor at HSE06's harmonic mean mass. That analysis is by our own code. There is no spin–orbit coupling, dispersion term, vibrational entropy or narrowing of the gap by vibrations.", "lab_check": {"result": "This kind missed most of the marks that were set before it was compared with measurements. Only its levels passed. The figures are HSE06's, mostly for Si, Ge and GaN, and no gate oxide or silicon nitride was checked.", "levels": "Passed in HSE06 and DD-r²SCAN, and missed in the other two. 55 of 57 were found, and missed by 0.13 eV on average (10% of the gap), and by up to 0.67. DD-r²SCAN's missed by 0.13, HISS's by 0.18 and r²SCAN's by 0.28. Differences within a host missed by 0.14 eV, which is 90% of their mean size, though those over 0.2 eV had the right sign in 93% of pairs. The only three in oxides (Ga₂O₃ and ZnO) were all about 0.4 eV too shallow (34 to 71% of their depth). HSE06's gaps of GaN and AlN are 8% too narrow, and the other hybrids' 5 to 16% too wide. Oxides' gaps may be further off.", "relaxation_energies": "Missed. 20 were too large by 0.17 eV on average (53% of the measured mean), as an offset and not a factor, and the other hybrids' were larger still. In GaN about 0.07 eV of that comes from how the measured ones are defined. Changes within a host were good to 28%, and those over 0.1 eV had the right sign in 96% of pairs. Ten phonon energies were 37% too low, largely as they leave out the ions beyond the cell.", "light": "Missed. All 16 energies were too low, by 0.45 eV on average (17%; DD-r²SCAN's missed by 12% and HISS's by 11%) and by up to 1.3 in ZnO, though changes over 0.2 eV within a host all had the right sign. Ten widths in GaN were within 11% on average, but their order was unreliable.", "cross_sections": "Missed badly. 30 of 44 got a value. The 16 that release under three times their relaxation energy were off by a median factor of 10, and by up to 10⁵. The other 14 were off by a median factor of about 6,000, and by up to 10¹⁰ or more, nearly all too low, as were all 7 at attractive centres.", "barriers": "Missed. The cross-sections' own had a value for only 11, which missed by 0.02 eV on average, or as much as their size. Of the 16 classical barriers on the curves, 8 were under 0.1 eV, and the rest were 0.12 to 2.3 eV. So a high barrier or a small cross-section here doesn't show that the real capture is slow."}, "known_error": "A random sample, of 69 levels of 25 defects, was repeated in HSE06 in a cell about twice as large, at one k-point. In gaps over 2 eV the levels moved by 0.3% of the gap on average, the relaxation energies by 1.5% of their mean and the barriers by 5% of theirs. In narrower gaps those were 1.3%, 7% and 27%, the last mostly in a few cases. Cross-sections typically moved under twofold, but at worst by over 10⁵ (in Ge). By the later, fuller set of those repeats, about one in nine distances between the minima, and one in seven Huang–Rhys factors, moved by 10% or more. Searching 26 crossings in all coordinates changed their barriers by about 20% of their mean, and lowered 5 by over 0.1 eV. In a small cell, VASP's HSE06 repeated 172 sums of the two relaxation energies to 0.3% of their mean in the wider gaps, and to 0.5% in the narrower. In one more it ended in another electronic state, and was 55% higher. A barrier that rests on an extended curve is rough. Searching 47 defects again, with three times the random moves, found a state that was over 0.1 eV lower at 5 of their 154 stable charges (3%), all in oxides.", "definitions": "Q is the mass-weighted distance along the straight line from the higher charge's minimum (x = 0) to the lower's (x = 1). A charge's relaxation energy is its energy at the other's structure above its own minimum. Its phonon energy is from the cell's curvature along Q about that minimum, and its Huang–Rhys factor counts the phonons in its relaxation. A barrier on the curves is the least classical energy at which the two states meet, with the carrier at its band's edge. Tunnelling or a crossing off the line can make a real activation energy far lower, and a repulsive centre's field adds to it. Marcus's is (released − λ)²/4λ, for the mean relaxation energy λ, where the two are within twofold. A capture is inverted if it releases more than the final charge's relaxation energy. Light's energies are vertical ones, between the level and that band's edge. They're given where they lie in the gap and both charges keep the carrier on the defect, and don't show that it glows. A width is at half height, for a Gaussian. It takes one vibration along the line for all those in the cell, and so is narrower than they would give wherever soft and stiff ones both take part. A cross-section is for direct capture by many phonons alone, into one final structure, and is the coefficient over √(3kT/m), with the density-of-states mass. It leaves out capture through excited or hydrogen-like states, other vibrations, Auger capture and light, so a real one can be far larger. The carrier is taken to be in its band, though many oxides trap holes by themselves. A host's atom between the sites, with an empty site beside it, has sometimes just swung aside by about 1 Å, with its bonds whole. A small v is a vacancy.", "notes_with_values_in_HSE06_unless_they_name_another_method": ["In this host HSE06 traps a hole with no defect, about 0.18 eV from its band's edge. So a defect binds one only by as much as its level is deeper than that.", "Some of these results are doubtful; see the notes after them."], "band_gap_eV": {"HSE06": 5.29, "DD-r²SCAN": 6.01, "HISS": 6.14, "r²SCAN": 4.15}, "level_above_valence_band_eV": {"HSE06": 3.74, "DD-r²SCAN": 3.99, "HISS": 4.33, "r²SCAN": 2.82}, "distance_between_the_minima_u½Å": {"HSE06": 4.81, "DD-r²SCAN": 4.96, "HISS": 4.86, "r²SCAN": 4.95}, "longest_move_of_an_atom_Å": {"HSE06": 0.45, "DD-r²SCAN": 0.48, "HISS": 0.46, "r²SCAN": 0.49}, "part_of_each_relaxation_energy_from_ions_beyond_the_cell_eV": 0.27, "states": [{"charge": 1, "net_spin_μB": 0, "structure_in_HSE06": "One As lies between the sites, with 2 O at 1.93 to 2.49 Å and 3 Zr at 2.54 to 2.60 Å. A 3-fold site of O is empty, 1.35 Å from the As.", "relaxation_energy_eV": {"HSE06": 1.75, "DD-r²SCAN": 1.83, "HISS": 1.93, "r²SCAN": 1.58}, "phonon_energy_meV": {"HSE06": 34, "DD-r²SCAN": 36, "HISS": 37, "r²SCAN": 33}, "Huang_Rhys_factor": {"HSE06": 46.0, "DD-r²SCAN": 47.0, "HISS": 48.0, "r²SCAN": 43.0}}, {"charge": 0, "net_spin_μB": 1, "structure_in_HSE06": "One As lies between the sites, with 4 Zr at 2.49 to 2.83 Å and 8 O at 2.60 to 3.03 Å. A 3-fold site of O is empty, 1.03 Å from the As. Only an atom's twelve nearest neighbours are counted, and others may be as near as the last.", "relaxation_energy_eV": {"HSE06": 1.44, "DD-r²SCAN": 1.6, "HISS": 1.62, "r²SCAN": 1.41}, "phonon_energy_meV": {"HSE06": 22, "DD-r²SCAN": 22, "HISS": 23, "r²SCAN": 21}, "Huang_Rhys_factor": {"HSE06": 57.0, "DD-r²SCAN": 63.0, "HISS": 63.0, "r²SCAN": 56.0}}], "electron_capture": {"reaction": "As_O(+1) + e⁻ → As_O(0)", "centre": "attractive", "energy_released_eV": {"HSE06": 1.55, "DD-r²SCAN": 2.02, "HISS": 1.81, "r²SCAN": 1.33}, "barrier_rests_on_an_extended_curve_in": "HSE06, DD-r²SCAN, HISS and r²SCAN", "barrier_on_the_curves_eV": {"HSE06": 0.0, "DD-r²SCAN": 0.03, "HISS": 0.0, "r²SCAN": 0.01}, "Marcus's_barrier_eV": {"HSE06": 0.0, "DD-r²SCAN": 0.01, "HISS": 0.0, "r²SCAN": 0.0}, "emitted_light_eV": {"HSE06": 0.1, "DD-r²SCAN": 0.42, "HISS": 0.19}, "absorbed_light_that_frees_the_carrier_eV": {"HSE06": 3.29, "DD-r²SCAN": 3.85, "HISS": 3.74, "r²SCAN": 2.91}, "doubts_on_the_cross_section": "A value over 1.4e-14 cm² passes what s-wave scattering allows at 300 K, so it only shows that the capture is very fast.", "direct_multiphonon_cross_section_at_300_K_cm²": {"HSE06": 1.7e-13, "DD-r²SCAN": 7.5e-14, "HISS": 1.5e-13, "r²SCAN": 1.5e-13}, "its_range_among_the_hybrids_in_decades": 0.4, "in_HSE06": {"coupling_eV_per_u½Å": 0.014, "coupling_taken_at": "As_O(0)", "Sommerfeld_factor_at_300_K": 9.7, "coefficient_at_300_K_cm³_per_s": 1.1e-06, "cross_section_cm²": {"150 K": 3.8e-13, "450 K": 9.7e-14}, "its_activation_energy_near_300_K_eV": -0.03}}, "hole_capture": {"reaction": "As_O(0) + h⁺ → As_O(+1)", "centre": "neutral", "energy_released_eV": {"HSE06": 3.74, "DD-r²SCAN": 3.99, "HISS": 4.33, "r²SCAN": 2.82}, "barrier_on_the_curves_eV": {"HISS": "not found, as too few points count"}, "Marcus's_barrier_eV": {"HSE06": 0.73, "DD-r²SCAN": 0.76, "HISS": 0.92, "r²SCAN": 0.3}, "emitted_light_eV": {"HSE06": 2.0, "DD-r²SCAN": 2.16, "HISS": 2.39, "r²SCAN": 1.25}, "its_width_at_0_K_eV": {"HSE06": 0.47, "DD-r²SCAN": 0.47, "HISS": 0.48, "r²SCAN": 0.44}, "absorbed_light_that_frees_the_carrier_eV": {"HSE06": 5.19, "DD-r²SCAN": 5.59, "HISS": 5.95}, "direct_multiphonon_cross_section_at_300_K_cm²": {"HSE06": "under 1e-24", "DD-r²SCAN": "under 1e-24", "r²SCAN": 8.3e-21}, "in_HSE06": {"coupling_eV_per_u½Å": 0.017, "coupling_taken_at": "As_O(0)", "Sommerfeld_factor_at_300_K": 1.0}}, "agreement_between_methods": {"the_level_lies": {"in the gap's upper half": "HSE06, DD-r²SCAN, HISS and r²SCAN"}, "the_lower_barrier_on_the_curves_is": {"the electron's": "HSE06, DD-r²SCAN and r²SCAN"}, "the_electron's_capture_is": {"inverted": "HSE06, DD-r²SCAN and HISS", "not inverted": "r²SCAN"}, "the_hole's_capture_is": {"inverted": "HSE06, DD-r²SCAN, HISS and r²SCAN"}, "range_of_λ_among_the_hybrids_as_percent_of_its_mean": 11}, "atoms_in_HSE06": {"orbital_that_takes_the_carrier": "By Löwdin's projections at x = 0.5 and one k-point, which can make like atoms differ, it has 43% on As1 (mostly p), 12% on O1 (mostly p), 9% on Zr2 (mostly d) and 8% on Zr1 (mostly d), and 2% on the half of the atoms that is furthest from the defect.", "bonds_and_near_distances_that_change_most_Å_from_+1_to_0": ["O1–As1 1.935 → 2.617", "Zr1–As1 3.252 → 2.834", "Zr4–As1 2.604 → 2.774", "Zr4–O1 2.233 → 2.077", "Zr4–O7 2.187 → 2.327", "Zr5–O6 2.328 → 2.237"], "columns": "atom | place at x = 0, in Å from the defect's middle | move to x = 1, in Å | moments at x = 0 and 1, in μB | Bader charges likewise", "nearest_atoms": ["As1 | 0.10 0.26 -0.61 | 0.07 -0.01 0.38 | 0.00 0.49 | -0.30 -0.84", "O1 | 0.30 -1.16 -1.92 | 0.20 -0.25 -0.32 | 0.00 0.07 | -1.30 -1.32", "Zr1 | 0.68 0.44 2.58 | -0.04 -0.01 -0.03 | 0.00 0.06 | 2.69 2.63", "Zr2 | 1.27 -2.00 -0.11 | 0.02 -0.01 -0.07 | 0.00 0.10 | 2.56 2.54", "Zr3 | -2.17 0.88 0.32 | 0.02 0.05 0.00 | 0.00 0.02 | 2.56 2.54", "O2 | 2.11 -0.80 1.55 | 0.08 0.00 0.01 | 0.00 0.01 | -1.40 -1.40", "O3 | -1.10 1.40 2.13 | -0.04 0.06 0.08 | 0.00 0.01 | -1.35 -1.35", "O4 | -0.79 2.56 -0.28 | -0.08 0.08 -0.01 | 0.00 0.04 | -1.33 -1.33", "Zr4 | 1.57 0.48 -2.76 | -0.10 -0.11 0.07 | 0.00 0.00 | 2.63 2.66", "O5 | -0.52 -1.11 3.16 | -0.02 0.00 0.01 | 0.00 0.00 | -1.35 -1.34", "O6 | 1.70 1.93 1.28 | 0.04 0.06 0.04 | 0.00 0.06 | -1.40 -1.39", "O7 | 2.63 1.95 -3.98 | -0.02 0.00 0.02 | 0.00 0.00 | -1.38 -1.38", "Zr5 | 2.90 3.01 2.95 | -0.01 0.00 -0.01 | 0.00 0.01 | 2.73 2.73"]}, "curves_in_HSE06": {"columns": "x | Q in u½Å | the cell's energy in eV above its own minimum, of As_O(+1) | of As_O(0). Brackets mark a point that the curve leaves out, as one charge's electrons are changing their state there or before it, and a dash one that wasn't obtained.", "points": ["-0.67 | -3.22 | 2.662 | –", "-0.53 | -2.55 | 1.453 | –", "-0.38 | -1.83 | 0.638 | –", "-0.25 | -1.19 | 0.239 | (1.678)", "0.00 | 0.00 | 0.000 | (1.172)", "0.25 | 1.20 | 0.159 | 0.704", "0.50 | 2.41 | 0.525 | 0.317", "0.75 | 3.61 | 0.983 | 0.079", "1.00 | 4.81 | 1.475 | 0.000", "1.33 | 6.42 | 2.182 | 0.150", "1.66 | 7.97 | 3.035 | 0.635", "1.95 | 9.37 | 4.091 | 1.438", "2.23 | 10.71 | (5.504) | 2.641"]}, "host_crystal": {"primitive_cell_Å": ["5.1534 0.0000 -0.0098", "0.0000 5.2249 0.0000", "-0.8617 0.0000 5.2606"], "supercell_matrix": [[-1, -2, -1], [1, -2, 1], [-2, 1, 1]], "nearest_image_Å": 12.5, "means_over_directions_in_r²SCAN": {"optical_permittivity": 4.86, "static_permittivity": 20.1, "mean_longitudinal_optical_phonon_meV": 87}, "masses_of_one_band_and_valley_in_HSE06": {"electron": {"density_of_states": 3.1, "harmonic_mean": 1.4}, "hole": {"density_of_states": 3.3, "harmonic_mean": 2.6}}}, "notes_on_the_results": {"notes_with_values_in_HSE06_unless_they_name_another_method": ["This As_O(+1) lies 0.04 eV above the lowest that was found at that charge. The level between the two charges' lowest states is at 3.78 eV from the valence band's edge.", "In As_O(+1), As has left its site.", "At the other charge's structure As_O(+1) has a lower electronic state than the one whose values are given: by 0.11 eV in DD-r²SCAN (net spin 0 μB), 0.06 eV in HISS (net spin 0 μB) and 0.06 eV in r²SCAN (net spin 0 μB).", "In As_O(0), As has left its site.", "As_O(0) is never the lowest charge (a negative U), by at least 0.20 eV: +1 and -1 are equal at 3.58 eV from the valence band's edge.", "When the lowest As_O(+1) was given an electron, it relaxed to a state 0.18 eV above the lowest As_O(0).", "In HSE06, HISS and r²SCAN the carrier changes its orbital on the defect between the minima. The curves keep to one orbital, so barriers beyond that change are less sure.", "In DD-r²SCAN the curves leave out one or more points at or between the minima, from where the energy or slope breaks from their trend, so barriers beyond that are less sure."]}, "run_times": ["HSE06 relaxation and search for lower electronic states in our DFT code, 4 runs (144 atoms): 24 to 30 s each on one H100.", "HSE06 in our DFT code: both charges' relaxations, the points of both curves, and the searches for lower electronic states (144 atoms): 179 s on one H100.", "HSE06 relaxation of the perfect supercell, and band edges in the primitive cell, in our DFT code (144 atoms): 16 s on one H200.", "HSE06 electron–phonon couplings with the band edges in our DFT code (144 atoms): 130 s on one H100.", "DD-r²SCAN in our DFT code: both charges' relaxations, the points of both curves, and the searches for lower electronic states (144 atoms): 232 s on one H100.", "DD-r²SCAN relaxation of the perfect supercell, and band edges in the primitive cell, in our DFT code (144 atoms): 24 s on one H200.", "HISS in our DFT code: both charges' relaxations, the points of both curves, and the searches for lower electronic states (144 atoms): 242 s on one H100.", "HISS relaxation of the perfect supercell, and band edges in the primitive cell, in our DFT code (144 atoms): 33 s on one H200.", "r²SCAN in our DFT code: both charges' relaxations, the points of both curves, and the searches for lower electronic states (144 atoms): 901 s on 32 vCPUs (AMD EPYC 9755).", "r²SCAN relaxation of the perfect supercell, and band edges in the primitive cell, in our DFT code (144 atoms): 12 s on 32 vCPUs (AMD EPYC)."]}